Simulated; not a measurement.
{"formula": "C18H48Ge5", "space_group": "R3", "property": "spin–orbit splittings at the band edges", "method": {"name": "r²SCAN with spin–orbit coupling", "program": "dft", "known_error": "In our tests on 11 semiconductors with no atom heavier than tellurium, r²SCAN's split-off energies were typically 5% under the measured ones (in Carrier and Wei, arXiv:cond-mat/0403409), while its gaps are usually too narrow, and its spin splittings have had only one test against measurement (Sakano et al., arXiv:1205.3005)."}, "notes": ["The bands, and so the gap, were made self-consistent with spin–orbit coupling, with no atom moved.", "Coordinates of k are in the reciprocal axes of the conventional cell.", "The remaining notes are on the crystal's structure and ground state.", "In a crystal of molecules, the gap in r²SCAN+rVV10 was typically 35 to 45% narrower than by G₀W₀ in our tests."], "values": {"r²SCAN_gap_without_the_coupling_eV": 4.93, "r²SCAN_gap_with_the_coupling_eV": 4.9, "valence_top_at": "near k = (1, 0, 0.12)", "conduction_bottom_at": "Γ", "valence_spin_splitting_meV": 32, "conduction_spin_splitting_meV": 0, "conduction_spin_splitting_coefficient_α_eV_Å": "under 0.05"}, "structure": {"cell": {"a": 14.4, "c": 10.779}, "sites": [["Ge", "3a", 0, 0, 0], ["Ge", "3a", 0, 0, 0.2257], ["Ge", "9b", 0.0607, 0.1761, 0.3145], ["C", "9b", 0.0223, 0.8811, 0.9441], ["C", "9b", 0.0302, 0.1635, 0.493], ["C", "9b", 0.0524, 0.7839, 0.2942], ["C", "9b", 0.0539, 0.8875, 0.8079], ["C", "9b", 0.0803, 0.4062, 0.9111], ["C", "9b", 0.1849, 0.7443, 0.6396], ["H", "9b", 0.0118, 0.2713, 0.1465], ["H", "9b", 0.005, 0.3606, 0.9617], ["H", "9b", 0.04, 0.1696, 0.7865], ["H", "9b", 0.0443, 0.7617, 0.1963], ["H", "9b", 0.0558, 0.1123, 0.5379], ["H", "9b", 0.0634, 0.819, 0.7832], ["H", "9b", 0.0734, 0.243, 0.535], ["H", "9b", 0.0886, 0.8882, 1.0014], ["H", "9b", 0.1041, 0.7583, 0.339], ["H", "9b", 0.1011, 0.6935, 1.0038], ["H", "9b", 0.1142, 0.1068, 0.7465], ["H", "9b", 0.1065, 0.733, 0.613], ["H", "9b", 0.1269, 0.3658, 0.9212], ["H", "9b", 0.1859, 0.0555, 0.5095], ["H", "9b", 0.1967, 0.7644, 0.7382], ["H", "9b", 0.1859, 0.4317, 0.5888]], "relaxed_in": "r²SCAN+rVV10", "starting_structure": "a measured one from the Crystallography Open Database"}, "ground_state": {"method": "r²SCAN+rVV10", "program": "dft", "energy_above_hull_meV_per_atom": 69, "magnetic_order": "none"}, "notes_on_the_results": {"notes": ["Without the coupling, neither edge is a threefold level that lies clear of the other bands, so no split-off energy is given.", "Spins at the valence edge: the band's two branches lie 32 meV apart, with their spins along [0 0 1]. The edge is a valley away from the k-points at which time reversal makes them meet, so it has no linear coefficient. Of such points the band comes nearest to the edge at the zone-boundary point k = (0.5, 0, 0.5), 44 meV lower, near which its branches part by 2αk, with α of 0.07 eV Å roughly along [3 2 −1], under 0.05 roughly along [0 2 1], and next to nothing at right angles to both.", "Spins at the conduction edge: the band's two branches lie within 1 meV of each other. Near Γ they have no splitting that is linear in k, or one with a coefficient under 0.05 eV Å."]}, "run_times": {"this_property": ["r²SCAN single point, 2 runs (71 atoms): 12 s (3×3×3 k-mesh) and 13 s (4×4×4 k-mesh) on 16 vCPUs.", "r²SCAN single point with band energies, 2 runs (71 atoms, 3×3×3 k-mesh): 10 s (bands at 10 k-points) and 47 s (bands at 39 k-points) on 16 vCPUs.", "r²SCAN+SOC single point with band energies (71 atoms, 3×3×3 k-mesh, with a search for the band edges over many further k-points): 56 s on 16 vCPUs (AMD EPYC).", "Together these used 37 vCPU-minutes."]}}